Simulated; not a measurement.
{"formula": "BiCuPtS3", "space_group": "P2_12_12_1", "property": "spin–orbit splittings at the band edges", "method": {"name": "r²SCAN with spin–orbit coupling", "program": "dft", "known_error": "In our tests on 11 semiconductors with no atom heavier than tellurium, r²SCAN's split-off energies were typically 5% under the measured ones (in Carrier and Wei, arXiv:cond-mat/0403409), while its gaps are usually too narrow, and its spin splittings have had only one test against measurement (Sakano et al., arXiv:1205.3005)."}, "notes": ["The bands, and so the gap, were made self-consistent with spin–orbit coupling, with no atom moved.", "Coordinates of k are in the reciprocal axes of the conventional cell.", "The remaining notes are on the crystal's structure and ground state.", "The ground state's band edges weren't searched for again with spin–orbit coupling, so its gap with that may be too wide. The ground state's two gaps alone don't show whether spin–orbit coupling has inverted the bands.", "r²SCAN puts Cu's and Ag's filled d levels too high, so such a compound's gap is typically 0.6 to 1.1 eV too narrow, and can close.", "With spin–orbit coupling a gap in r²SCAN is usually too narrow, unless the bands are inverted, so it needn't be nearer the real one than the gap without."], "caution": "Some of these results are doubtful; see the notes after them.", "structure": {"cell": {"a": 4.951, "b": 7.755, "c": 12.642}, "sites": [["Bi", "4a", 0.0901, 0.1191, 0.1307], ["Cu", "4a", 0.0226, 0.119, 0.4389], ["Pt", "4a", 0.0049, 0.6324, 0.7496], ["S", "4a", 0.2342, 0.6357, 0.9127], ["S", "4a", 0.2392, 0.1266, 0.9109], ["S", "4a", 0.2379, 0.3809, 0.704]], "relaxed_in": "r²SCAN", "starting_structure": "a calculated one from the Materials Project"}, "values": {"r²SCAN_gap_without_the_coupling_eV": 0.68, "r²SCAN_gap_with_the_coupling_eV": 0.47, "valence_top_at": "Γ", "conduction_bottom_at": "near k = (0.15, 0, 0)", "valence_spin_splitting_meV": 0, "valence_spin_splitting_coefficient_α_eV_Å": 0.13, "conduction_spin_splitting_meV": 280, "conduction_spin_splitting_coefficient_α_eV_Å": 1.7}, "ground_state": {"method": "r²SCAN", "program": "dft", "energy_above_hull_meV_per_atom": 0, "magnetic_order": "none"}, "notes_on_the_results": {"notes": ["In so narrow a gap the coupling may have inverted the bands, which this calculation doesn't check.", "r²SCAN's gap with the coupling, 0.47 eV, is well under HSE06's with spin–orbit coupling, 0.97, which can make the spin splittings many times too large.", "Without the coupling, neither edge is a threefold level that lies clear of the other bands, so no split-off energy is given.", "Spins at the valence edge: the band's two branches lie within 1 meV of each other. Near Γ they part by 2αk, with a linear coefficient α of 0.13 eV Å along [0 1 0], 0.08 along [0 0 1], and 0.06 at right angles to both. The spins point towards the point or away from it, in a radial pattern, one way where k lies along [0 1 0] and the other way where it lies across that. Their component along any one axis makes up at most 59% of their squared length, with each direction of k weighted by its splitting squared. Rashba's pattern makes up 0% of the spins' squared length, with the same weights.", "Spins at the conduction edge: the band's two branches lie 280 meV apart. The edge lies 0.185 Å⁻¹ from Γ, where time reversal makes them meet, and 156 meV lower than the band there. Near Γ they part by 2αk, with a linear coefficient α of 1.70 eV Å along [1 0 0], 0.40 along [0 0 1], and next to nothing at right angles to both. The spins keep mostly to one axis, along [1 0 0]. Their component along it makes up 98% of their squared length, with each direction of k weighted by its splitting squared. But the spin–orbit field that splits the branches keeps less to one axis than the spins do, since they follow it more fully along some axes than along others. The field's share, which is the largest α² over the sum of α² along α's three principal axes, is 95%, and counts as the overall share. Rashba's pattern makes up 0% of the spins' squared length, with the same weights."]}, "run_times": {"this_property": ["r²SCAN+SOC single point with band energies (24 atoms, 36 k-points, with a search for the band edges over many further k-points): 2.7 min on 16 vCPUs (AMD EPYC)."]}}